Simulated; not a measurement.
{"formula": "NiCr2S4", "space_group": "C2/m", "property": "surface energy and band edges", "of": {"face": "(3 0 -1)", "termination": "2 S, with NiCr2 at 0.32 Å beneath it as cut"}, "method": {"name": "r²SCAN on a slab", "program": "dft", "known_error": "Magnets with a gap are untested, and on ten faces of other crystals ionisation energies were on average 0.8 eV too low in r²SCAN and 0.4 eV off in HSE06, and up to 1.7 and 1.1 too low."}, "notes": ["Those differ slightly, which adds to the error of any difference between the runs, and can by itself fail a check.", "The slab was started in the crystal's magnetic order, and no other was tried at the face.", "The band edges given are the crystal's own.", "The surface stress is rough: in our test on one face of a metal, it went from 0.8 to 1.9 N/m with the mesh and the thickness.", "The moments are sizes, for each element's outermost atoms, however deep those lie. Each is within a sphere whose radius is about 0.4 of its atom's shortest bond, so a change in that bond at the face changes the value by that alone.", "The cut breaks 7.1 Cr–S (2.37 to 2.41 Å), 7.1 Ni–S (2.45 Å) and 3.5 Ni–Cr (2.92 Å) bonds per nm², for the two new faces together.", "The slab's atoms weren't shaken in DFT, so any distortion that orders the orbitals at the face may have been missed. In our tests with a U on six faces whose ions have a choice of orbitals, shaking lowered two surface energies, by 12 and 23%.", "The slab is bare and stoichiometric. A learned potential (PET-OMat) chose its cut and starting positions, from which r²SCAN relaxed it, with its middle held. A reconstruction may have been missed.", "The remaining notes are on the crystal's structure and ground state.", "A real form can lie above another if it is made at high pressure or temperature. DFT can also misrank two forms, as r²SCAN puts rutile above anatase, and hcp Co above bcc.", "A non-collinear magnetic order, of which none was calculated, may be lower.", "r²SCAN's large moments can open a gap in a chalcogenide or pnictide of Fe, Co or Ni that is really a metal, as FeSe is, though a real gap may also be over twice as wide.", "r²SCAN can choose the wrong magnetic order, or give one to a crystal that really has none."], "caution": "Some of these results are doubtful; see the notes after them.", "values": {"surface_energy_J_per_m2": 0.74, "ionisation_energy_eV": 5.73, "electron_affinity_eV": 5.29, "work_function_eV": 5.57, "gap_at_face_eV": 0.0, "tensile_surface_stress_averaged_over_directions_N_per_m": 1.1, "outer_atoms_move_out_from_slab_middle_A": {"S": -0.02}, "moment_within_spheres_of_topmost_atoms_μB": {"Cr": 2.58, "Ni": 1.18}, "their_moment_within_spheres_in_the_crystal_μB": {"Cr": 2.62, "Ni": 1.31}}, "structure": {"cell": {"a": 12.468, "b": 3.445, "c": 5.898, "beta": 116.99}, "sites": [["Ni", "2a", 0, 0, 0], ["Cr", "4i", 0.262, 0, 0.2818], ["S", "4i", 0.1208, 0, 0.4474], ["S", "4i", 0.3656, 0, 0.0214]], "relaxed_in": "r²SCAN", "starting_structure": "a measured one from the Crystallography Open Database", "slab": {"atoms": 126, "thickness_A": 18.0, "surface_cell": {"a": 3.44, "b": 32.76, "gamma": 90.0}}}, "ground_state": {"method": "r²SCAN", "program": "dft", "energy_above_hull_meV_per_atom": 10, "magnetic_order": "antiferromagnetic", "kind_of_order_is_decided_in_this_method": false}, "notes_on_the_results": {"notes": ["The slab has no gap. That may be because its faces have states of their own, but also because its d or f electrons have filled other orbitals than in the crystal, so all its values are doubtful.", "A calculation of the band edges in HSE06 failed.", "The remaining notes are on the crystal's structure and ground state.", "The crystal lies 10 meV per atom above another structure of this formula, one from our own calculations in space group I4_1md.", "The magnetic order is undecided, since the lowest states are too close to rank with confidence."]}, "run_times": {"this_property": ["The learned potential PET-OMat, first guess at the structure, which DFT may not use (14 atoms): 11 s on 4 vCPUs (AMD EPYC).", "The learned potential PET-OMat, screening and relaxations of candidate slabs, 4 runs: from 79 s (at most 96 atoms, 1 face) to 5.1 min (at most 96 atoms, 13 faces) on 16 vCPUs, summing to 10 min.", "r²SCAN relaxation in a fixed cell, 7 runs (spin-polarised, cell with vacuum): from 21 s (28 atoms, 14 k-points, 5 steps) to 9.3 min (84 atoms, 24 k-points, 7 steps) on 16 vCPUs (AMD EPYC), summing to 27 min.", "r²SCAN single point, 10 runs (spin-polarised): from 14 s (28 atoms, 10 k-points, cell with vacuum) to 4.0 min (56 atoms, 40 k-points, cell with vacuum) on 16 vCPUs (AMD EPYC), summing to 15 min.", "r²SCAN single point, 2 runs (spin-polarised, cell with vacuum): 5.0 min (84 atoms, 40 k-points) and 10 min (126 atoms, 32 k-points) on 32 vCPUs.", "r²SCAN single point with band energies, 2 runs (spin-polarised): 8 s (14 atoms, 135 k-points, bands at 1 k-point) and 47 s (42 atoms, 27 k-points, bands at 23 k-points, cell with vacuum) on 16 vCPUs (AMD EPYC).", "r²SCAN single point with band energies (14 atoms, 36 k-points, bands at 1 k-point, spin-polarised): 13 s on 4 vCPUs (AMD EPYC).", "HSE06 single point with band energies (14 atoms, 36 k-points, bands at 3 k-points, spin-polarised): 39 s on 16 vCPUs (AMD EPYC).", "HSE06 single point, with its SCF unconverged (28 atoms, 10 k-points, spin-polarised, cell with vacuum): 3.2 min on 16 vCPUs (AMD EPYC).", "HSE06 single point, with its SCF unconverged, 2 runs (84 atoms, 6 k-points, spin-polarised, cell with vacuum): 27 min to 1.8 h each on 32 vCPUs.", "HSE06 single point (28 atoms, 10 k-points, spin-polarised, cell with vacuum): 27 min on 16 vCPUs (AMD EPYC).", "HSE06 single point (56 atoms, 6 k-points, spin-polarised, cell with vacuum): 1.9 h on 32 vCPUs (AMD EPYC).", "r²SCAN relaxation in a fixed cell, with its SCF unconverged (56 atoms, 8 k-points, spin-polarised, cell with vacuum): 18 min on 16 vCPUs (AMD EPYC).", "r²SCAN relaxation in a fixed cell (56 atoms, 8 k-points, spin-polarised, cell with vacuum, 8 steps): 70 min on 32 vCPUs (AMD EPYC).", "Together these used 204 vCPU-hours.", "These runs were for 3 cuts of its faces together."]}}